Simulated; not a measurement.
{"formula": "YInSe2", "space_group": "R-3m", "property": "Seebeck coefficient against doping and temperature", "of": {"carriers": "holes"}, "method": {"name": "Boltzmann equation at a constant relaxation time, on r²SCAN's bands with spin–orbit coupling and without rVV10", "program": "The DFT code and BoltzTraP2 26.3.1", "known_error": "In our tests on 18 doped crystals with gaps under 1 eV in r²SCAN, it missed 76 measured coefficients by 24 μV/K in the median, and nine in ten by under 100."}, "notes": ["BoltzTraP2 interpolated the bands from 387 k-points that symmetry leaves distinct, and misses further points near the edges by about 1 meV.", "Each mass is that of one parabolic band with as many holes and the same conductivity or Seebeck coefficient. Those are of the holes alone, and count the undoped crystal's own among them.", "The values without an axis are for grains of all orientations side by side.", "While one sign of carrier conducts, the coefficient depends on how the relaxation time changes with energy, and not on its length. The second set of values has scattering in proportion to the density of states, which in doped crystals missed measurements by more, nearly always falling short, and sometimes had the wrong sign.", "The highest power factor is sought among the dopings of 10¹⁷ to 10²¹ per cm³ that give the coefficient the carriers' own sign, and leave the Fermi level within 0.5 eV of the gap.", "Doping only moves the Fermi level in the static crystal's bands, which is crude at 10²¹ per cm³. Phonon drag and polarons are left out, and whether the crystal can be so doped or so heated isn't calculated."], "caution": "Some of these results are doubtful; see the notes after them.", "structure": {"cell": {"a": 4.107, "c": 23.024}, "sites": [["Y", "3a", 0, 0, 0], ["In", "3b", 0, 0, 0.5], ["Se", "6c", 0, 0, 0.2633]], "relaxed_in": "r²SCAN+rVV10", "starting_structure": "a calculated one, made by putting other elements into a structure from the Materials Project or the Crystallography Open Database and relaxing it with the learned potential PET-OMat"}, "values": {"net_doping_per_cm3": [1e+18, 1e+19, 1e+20, 1e+21], "seebeck_coefficient_microvolt_per_K": {"300 K": [318, 140, 39, null], "600 K": [410, 220, 77, null], "900 K": [403, 272, 111, null]}, "seebeck_coefficient_with_scattering_by_density_of_states_microvolt_per_K": {"300 K": [267, 99, 16, null], "600 K": [355, 168, 37, null], "900 K": [394, 214, 59, null]}, "seebeck_coefficient_by_axis_microvolt_per_K": {"a": {"300 K": [319, 141, 41, null], "600 K": [412, 222, 80, null], "900 K": [352, 276, 116, null]}, "c": {"300 K": [317, 139, 38, null], "600 K": [408, 218, 74, null], "900 K": [445, 270, 107, null]}}, "conductivity_over_relaxation_time_1e18_per_ohm_m_s": {"300 K": [0.12, 1.2, 9.4, null], "600 K": [0.11, 1.1, 9.2, null], "900 K": [0.12, 1.0, 8.8, null]}, "conductivity_over_relaxation_time_by_axis_1e18_per_ohm_m_s": {"a": {"300 K": [0.076, 0.73, 6.3, null], "600 K": [0.071, 0.7, 6.2, null], "900 K": [0.084, 0.66, 6.0, null]}, "c": {"300 K": [0.21, 2.0, 16, null], "600 K": [0.19, 1.9, 15, null], "900 K": [0.2, 1.7, 15, null]}}, "undoped_seebeck_coefficient_microvolt_per_K": {"600 K": 347, "900 K": 220}, "undoped_seebeck_coefficient_with_scattering_by_density_of_states_microvolt_per_K": {"600 K": 716, "900 K": 472}, "undoped_seebeck_coefficient_by_axis_microvolt_per_K": {"a": {"600 K": 27, "900 K": 0}, "c": {"600 K": 737, "900 K": 489}}, "undoped_conductivity_over_relaxation_time_1e18_per_ohm_m_s": {"600 K": 0.0018, "900 K": 0.056}, "undoped_conductivity_over_relaxation_time_by_axis_1e18_per_ohm_m_s": {"a": {"600 K": 0.0015, "900 K": 0.046}, "c": {"600 K": 0.0025, "900 K": 0.075}}, "undoped_carriers_of_each_sign_per_cm3": {"600 K": 1.3e+16, "900 K": 4.1e+17}, "fermi_level_below_the_valence_band_top_eV": {"300 K": [-0.03, 0.05, 0.27, null], "600 K": [-0.12, 0.02, 0.26, null], "900 K": [-0.22, -0.04, 0.24, null]}, "conductivity_mass_in_electron_masses": {"300 K": [0.24, 0.24, 0.3, null], "600 K": [0.25, 0.26, 0.31, null], "900 K": [0.27, 0.28, 0.32, null]}, "seebeck_mass_in_electron_masses": {"300 K": [0.25, 0.26, 0.28, null], "600 K": [0.26, 0.26, 0.29, null], "900 K": [0.27, 0.27, 0.29, null]}, "highest_power_factor_over_relaxation_time_1e10_W_per_m_K2_s": {"300 K": 2.3, "600 K": 6.2, "900 K": 11}, "doping_at_that_power_factor_per_cm3": {"300 K": 1e+19, "600 K": 3e+19, "900 K": 7e+19}, "seebeck_coefficient_at_that_power_factor_microvolt_per_K": {"300 K": 135, "600 K": 135, "900 K": 133}, "gap_of_these_bands_eV": 0.88}, "ground_state": {"method": "r²SCAN+rVV10", "program": "dft", "energy_above_hull_meV_per_atom": 33, "magnetic_order": "none"}, "notes_on_the_results": {"notes": ["The undoped crystal's own electrons and holes change the coefficient by 10 μV/K or more up to 10¹⁸ per cm³ at 900 K, and the second set's often at heavier doping and lower temperature too. Those values hang on the gap, and on giving electrons and holes the same relaxation time. r²SCAN usually makes a gap too narrow. HSE06 gives these bands a gap of 1.15 eV.", "The bands have a gap of 0.88 eV, against a gap of 0.90 eV without spin–orbit coupling.", "Within 0.3 eV of their top, the valence bands have maxima at the zone-boundary point k = (0, 0, 1.5) (one valley). Here k is in the reciprocal axes of the conventional cell. Valleys with a barrier of under 15 meV between them count as one.", "The undoped values hang on the gap, and the coefficient above all on the assumption that electrons and holes have the same relaxation time. At 600 K they hold only for a perfect crystal, since a real one's defects can outnumber so few carriers. At 300 K the gap is too wide for the sums to give them.", "A null Seebeck coefficient at one doping is where the Fermi level would lie over 0.5 eV beyond the gap, which wasn't calculated.", "The remaining notes are on the crystal's structure and ground state.", "At its size, the gap in r²SCAN+rVV10 is typically 20 to 40% too narrow, by our tests, and can be under half the real one."]}, "run_times": {"this_property": ["r²SCAN single point, 2 runs (4 atoms): 5 s (100 k-points) and 5 s (392 k-points) on 4 vCPUs (AMD EPYC).", "r²SCAN single point with band energies, 2 runs (4 atoms, 242 k-points): 7 s (bands at 53 k-points) and 9 s (bands at 150 k-points) on 4 vCPUs (AMD EPYC).", "r²SCAN+SOC single point with band energies (4 atoms, 196 k-points, bands at 48 k-points): 25 s on 4 vCPUs (Intel Xeon).", "r²SCAN+SOC single point with band energies, 2 runs (4 atoms, 196 k-points): 7 s (bands at 158 k-points) and 8 s (bands at 221 k-points) on 16 vCPUs (AMD EPYC).", "BoltzTraP2, band interpolation and Boltzmann transport (4 atoms, 4 bands, 387 irreducible k-points): 5 s on 4 vCPUs (Intel Xeon).", "BoltzTraP2, band interpolation and search for valleys (4 atoms, 4 bands, 387 irreducible k-points): 4 s on 4 vCPUs (Intel Xeon).", "Together these used 8.0 vCPU-minutes."]}}